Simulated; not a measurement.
{"formula": "CsPbBr3", "space_group": "Pnma", "property": "the elastic constants, and the bulk, shear and Young's moduli", "method": {"name": "small strains, starting from the crystal as relaxed in revPBE+D3", "program": "our DFT code", "run_in": "revPBE+D3", "as_run": ["Our DFT code strained the relaxed crystal, in revPBE+D3."], "in_general": "The cell is strained slightly along each independent direction, its atoms are relaxed, and the elastic constants are read from the stresses, in the ground state's own method and magnetic order. The moduli are Hill's means for a dense polycrystal at 0 K. They say how a perfect crystal gives at first, and nothing of when it yields or breaks. Our DFT code, VASP or ABINIT gives the forces and stresses, and our own scripts fit the constants to them. Outside our DFT code they also relax the atoms, and they correct VASP's stress for its cutoff."}, "notes": ["Our DFT code strained the relaxed crystal, in revPBE+D3."], "structure": {"cell": {"a": 8.368, "b": 11.86, "c": 8.218}, "sites": [["Cs", "4c", 0.0503, 0.25, 0.4897], ["Pb", "4a", 0, 0, 0], ["Br", "4c", 0.4946, 0.25, 0.5654], ["Br", "8d", 0.2017, 0.5336, 0.6999]], "relaxed_in": "revPBE+D3", "starting_structure": "a measured one from the Crystallography Open Database"}, "values": {"bulk_modulus_in_GPa": 17, "shear_modulus_in_GPa": 6, "Young's_modulus_in_GPa": 16}, "notes_on_the_results": {"notes": ["Elastic constants in GPa (atoms relaxed under strains of about 1%, x along a and y in the plane of a and b): C₁₁ = 24.5, C₁₂ = 12.8, C₁₃ = 14.9, C₂₂ = 29.3, C₂₃ = 13.7, C₃₃ = 18.3, C₄₄ = 5.5, C₅₅ = 11.0, C₆₆ = 6.1.", "A polycrystal, by Hill's mean: bulk modulus 16.9 GPa, shear modulus 6.0 GPa, Young's modulus 16.1 GPa, Poisson's ratio 0.34."]}, "run_times": {"this_calculation": ["Our DFT code, revPBE+D3 relaxation in a fixed cell for the elastic constants, 7 runs (20 atoms, 24 k-points): from 14 s (4 steps) to 81 s (6 steps) on 16 vCPUs, summing to 3.1 min."]}}